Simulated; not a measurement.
{"formula": "YTaFe", "space_group": "P4/nmm", "property": "altermagnetism and spin splitting", "method": {"name": "r²SCAN", "program": "dft", "known_error": "Its classing of a given order agreed with a second analysis for all 137 antiferromagnets in our tests, so it is as sure as the calculated order and structure."}, "notes": ["In the calculated order, spins are opposed in all of the Fe–Fe pairs at 3.95 Å and in none at 4.36 Å. The real crystal's pattern can be another.", "The values leave out spin–orbit coupling.", "The remaining notes are on the crystal's structure and ground state.", "r²SCAN puts the magnetic metals Cr, Fe and Co too low in energy beside many of their compounds, so one that has been made can seem unstable, most of all where that element is among its competing phases.", "r²SCAN can give a metal moments that are too large, or that the real one lacks, and can choose the wrong order."], "structure": {"origin_choice": 2, "cell": {"a": 4.356, "c": 6.386}, "sites": [["Y", "2c", 0.25, 0.25, 0.3625], ["Ta", "2a", 0.75, 0.25, 0], ["Fe", "2c", 0.25, 0.25, 0.8059]], "relaxed_in": "r²SCAN", "starting_structure": "a calculated one from the Alexandria database"}, "values": {"is_altermagnet": false, "largest_spin_moment_within_a_sphere_μB": 1.44}, "ground_state": {"method": "r²SCAN", "program": "dft", "energy_above_hull_meV_per_atom": 179, "magnetic_order": "antiferromagnetic"}, "notes_on_the_results": {"notes": ["It isn't an altermagnet, since an inversion takes one spin's atoms to the other's, which makes the two spins' bands the same at every k-point. None of the orders that were searched is one."]}}